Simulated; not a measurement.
{"series": "Capture at the (0/-1) level of Ca on a cation's site, in several hosts", "what_changes": "the host", "about": "These values are gathered from the members' own records, and the series may have further members that aren't given here. A pair of members is compared in the methods that have both. The methods disagree on it if two put it in opposite orders, each by more than any stated margin, and it's otherwise too close to tell if one is within that margin. Signs are counted likewise. A percentage is null where the mean size is within the margin. Agreement between methods doesn't show that they're right.", "quantities": [{"quantity": "the level above the valence band, in eV", "methods_and_checks": ["DFT, in supercells of 120 to 224 sites, with the screened hybrid HSE06, r²SCAN with 1/ε∞ of exact exchange (DD-r²SCAN), the middle-range hybrid HISS and plain r²SCAN. Each has its own band edges and its own curves, along the line between the two charges' minima. A small v is a vacancy. HSE06's levels passed their lab check, missing 55 measured ones, mostly in Si, Ge and GaN, by 0.13 eV on average (10% of the gap), while HISS's and r²SCAN's failed it. HSE06's differences within a host missed by 0.14 eV, nearly their own mean size, its only three in oxides were about 0.4 eV too shallow, and no gate oxide or silicon nitride was checked."], "members": [{"member": "Ca_In in bixbyite In₂O₃", "note": "It lies on site 1 of In's 2 kinds (6 O at a mean 2.18 Å in the crystal). Its own record has further notes. The search for starts, in HSE06 or r²SCAN, met a state well under its own lowest Ca_In(0), at this charge or another, in which the host had rearranged further or another defect had formed. That state wasn't taken as a start.", "HSE06": 0.62, "DD-r²SCAN": 1.15, "HISS": 1.1}, {"member": "Ca_Sn in rutile SnO₂", "note": "Its own record has further notes.", "HSE06": 0.89, "DD-r²SCAN": 1.56, "HISS": 1.56, "r²SCAN": 0.06}, {"member": "Ca_Ga in wurtzite GaN", "HSE06": 0.49, "HISS": 0.85}, {"member": "Ca_Ga in β-Ga₂O₃", "note": "It lies on site 2 of Ga's 2 kinds (6 O at a mean 2.00 Å in the crystal).", "DD-r²SCAN": 1.56, "HISS": 1.39}, {"member": "Ca_Zr in monoclinic ZrO₂", "note": "-1 is never the stable charge. Its own record has further notes.", "HSE06": 1.7, "DD-r²SCAN": 1.82, "HISS": 2.15, "r²SCAN": 0.73}, {"member": "Ca_La in rhombohedral LaAlO₃", "HSE06": 0.27, "DD-r²SCAN": 0.68, "HISS": 0.62}, {"member": "Ca_Al in wurtzite AlN", "note": "Its own record has further notes.", "HSE06": 1.02, "DD-r²SCAN": 1.56, "HISS": 1.46, "r²SCAN": 0.59}, {"member": "Ca_Y in bixbyite Y₂O₃", "note": "It lies on site 1 of Y's 2 kinds (6 O at a mean 2.28 Å in the crystal). Its own record has further notes. The search for starts, in HSE06 or r²SCAN, met a state well under its own lowest Ca_Y(0), at this charge or another, in which the host had rearranged further or another defect had formed. That state wasn't taken as a start.", "HSE06": 0.61, "DD-r²SCAN": 1.35, "HISS": 1.14, "r²SCAN": 0.14}, {"member": "Ca_Hf in monoclinic HfO₂", "note": "-1 is never the stable charge. Its own record has further notes.", "HSE06": 1.6, "DD-r²SCAN": 1.81, "HISS": 2.13}, {"member": "Ca_Al in α-Al₂O₃", "HSE06": 0.99, "DD-r²SCAN": 1.93, "HISS": 1.4, "r²SCAN": 0.42}]}, {"quantity": "the mean of the two charges' relaxation energies, in eV", "methods_and_checks": ["DFT, in supercells of 120 to 224 sites, with the screened hybrid HSE06, r²SCAN with 1/ε∞ of exact exchange (DD-r²SCAN), the middle-range hybrid HISS and plain r²SCAN. Each has its own band edges and its own curves, along the line between the two charges' minima. A small v is a vacancy. These missed their lab check: 20 in HSE06, mostly in GaN, were too large by 0.17 eV on average (53% of their mean), as an offset and not a factor, though changes within a host were good to 28%."], "members": [{"member": "Ca_In in bixbyite In₂O₃", "note": "It lies on site 1 of In's 2 kinds (6 O at a mean 2.18 Å in the crystal). Its own record has further notes. HSE06's, DD-r²SCAN's and HISS's rest on an extended curve.", "HSE06": 1.04, "DD-r²SCAN": 1.17, "HISS": 1.32}, {"member": "Ca_Sn in rutile SnO₂", "note": "Its own record has further notes. HSE06's rests on an extended curve.", "HSE06": 1.13, "DD-r²SCAN": 1.29, "HISS": 1.4, "r²SCAN": 0.34}, {"member": "Ca_Ga in wurtzite GaN", "note": "HSE06's, DD-r²SCAN's and r²SCAN's rest on an extended curve.", "HSE06": 0.55, "DD-r²SCAN": 0.62, "HISS": 0.72}, {"member": "Ca_Ga in β-Ga₂O₃", "note": "It lies on site 2 of Ga's 2 kinds (6 O at a mean 2.00 Å in the crystal). HSE06's and r²SCAN's rest on an extended curve.", "HSE06": 1.11, "DD-r²SCAN": 1.33, "HISS": 1.42, "r²SCAN": 0.37}, {"member": "Ca_Zr in monoclinic ZrO₂", "note": "-1 is never the stable charge. Its own record has further notes. HSE06's and HISS's rest on an extended curve.", "HSE06": 3.33, "HISS": 3.92}, {"member": "Ca_La in rhombohedral LaAlO₃", "note": "HSE06's, DD-r²SCAN's and HISS's rest on an extended curve.", "HSE06": 0.93, "DD-r²SCAN": 1.08, "HISS": 1.19}, {"member": "Ca_Al in wurtzite AlN", "note": "Its own record has further notes.", "HSE06": 0.74, "DD-r²SCAN": 0.86, "HISS": 0.92, "r²SCAN": 0.53}, {"member": "Ca_Y in bixbyite Y₂O₃", "note": "It lies on site 1 of Y's 2 kinds (6 O at a mean 2.28 Å in the crystal). Its own record has further notes. HSE06's, DD-r²SCAN's, HISS's and r²SCAN's rest on an extended curve.", "HSE06": 1.13, "DD-r²SCAN": 1.31, "HISS": 1.38, "r²SCAN": 0.31}, {"member": "Ca_Hf in monoclinic HfO₂", "note": "-1 is never the stable charge. Its own record has further notes. HSE06's and HISS's rest on an extended curve. In DD-r²SCAN the relaxation energy of Ca_Hf(0) is from a calculated point that the curves leave out, where the carrier has partly spread.", "DD-r²SCAN": 3.52, "HISS": 4.03}, {"member": "Ca_Al in α-Al₂O₃", "note": "HSE06's and r²SCAN's rest on an extended curve.", "HSE06": 1.4, "DD-r²SCAN": 1.66, "HISS": 1.65, "r²SCAN": 0.73}]}, {"quantity": "the classical barrier to capturing an electron, in eV, where the level is in the gap and the curves give one under 2.5", "methods_and_checks": ["DFT, in supercells of 120 to 224 sites, with the screened hybrid HSE06, r²SCAN with 1/ε∞ of exact exchange (DD-r²SCAN), the middle-range hybrid HISS and plain r²SCAN. Each has its own band edges and its own curves, along the line between the two charges' minima. A small v is a vacancy. These missed their lab check: half of 16 in HSE06 were 0.12 to 2.3 eV where the measured activation energy is under 0.09, so a high one doesn't show that the real capture is slow."], "members": [{"member": "Ca_In in bixbyite In₂O₃", "note": "It lies on site 1 of In's 2 kinds (6 O at a mean 2.18 Å in the crystal). Its own record has further notes."}, {"member": "Ca_Sn in rutile SnO₂", "note": "Its own record has further notes. HSE06's, DD-r²SCAN's and HISS's rest on an extended curve.", "HSE06": 0.09}, {"member": "Ca_Ga in wurtzite GaN"}, {"member": "Ca_Ga in β-Ga₂O₃", "note": "It lies on site 2 of Ga's 2 kinds (6 O at a mean 2.00 Å in the crystal)."}, {"member": "Ca_Zr in monoclinic ZrO₂", "note": "-1 is never the stable charge. Its own record has further notes. HSE06's and HISS's rest on an extended curve.", "HSE06": 0.04, "HISS": 0.05}, {"member": "Ca_La in rhombohedral LaAlO₃", "note": "HSE06's is over 2.5."}, {"member": "Ca_Al in wurtzite AlN", "note": "Its own record has further notes. HSE06's is over 2.5."}, {"member": "Ca_Y in bixbyite Y₂O₃", "note": "It lies on site 1 of Y's 2 kinds (6 O at a mean 2.28 Å in the crystal). Its own record has further notes. HSE06's is over 2.5."}, {"member": "Ca_Hf in monoclinic HfO₂", "note": "-1 is never the stable charge. Its own record has further notes. HSE06's and HISS's rest on an extended curve. In DD-r²SCAN the carrier moves to other atoms on the way to the conduction band, and the curves follow it.", "HSE06": 0.01, "DD-r²SCAN": 0.04, "HISS": 0.02}, {"member": "Ca_Al in α-Al₂O₃", "note": "HSE06's is over 2.5."}]}, {"quantity": "the classical barrier to capturing a hole, in eV, where the level is in the gap and the curves give one under 2.5", "methods_and_checks": ["DFT, in supercells of 120 to 224 sites, with the screened hybrid HSE06, r²SCAN with 1/ε∞ of exact exchange (DD-r²SCAN), the middle-range hybrid HISS and plain r²SCAN. Each has its own band edges and its own curves, along the line between the two charges' minima. A small v is a vacancy. These missed their lab check: half of 16 in HSE06 were 0.12 to 2.3 eV where the measured activation energy is under 0.09, so a high one doesn't show that the real capture is slow."], "members": [{"member": "Ca_In in bixbyite In₂O₃", "note": "It lies on site 1 of In's 2 kinds (6 O at a mean 2.18 Å in the crystal). Its own record has further notes. HSE06's, DD-r²SCAN's and HISS's rest on an extended curve.", "HSE06": 0.02, "DD-r²SCAN": 0.01, "HISS": 0.0}, {"member": "Ca_Sn in rutile SnO₂", "note": "Its own record has further notes. HSE06's, DD-r²SCAN's and HISS's rest on an extended curve.", "HSE06": 0.01, "DD-r²SCAN": 0.02, "HISS": 0.01, "r²SCAN": 0.06}, {"member": "Ca_Ga in wurtzite GaN", "note": "HSE06's, DD-r²SCAN's, HISS's and r²SCAN's rest on an extended curve.", "HSE06": 0.0, "DD-r²SCAN": 0.02, "HISS": 0.01, "r²SCAN": 0.0}, {"member": "Ca_Ga in β-Ga₂O₃", "note": "It lies on site 2 of Ga's 2 kinds (6 O at a mean 2.00 Å in the crystal). HSE06's, DD-r²SCAN's, HISS's and r²SCAN's rest on an extended curve.", "HSE06": 0.01, "DD-r²SCAN": 0.02, "HISS": 0.0, "r²SCAN": 0.02}, {"member": "Ca_Zr in monoclinic ZrO₂", "note": "-1 is never the stable charge. Its own record has further notes."}, {"member": "Ca_La in rhombohedral LaAlO₃", "note": "HSE06's, DD-r²SCAN's and HISS's rest on an extended curve.", "HSE06": 0.08, "DD-r²SCAN": 0.02, "HISS": 0.05}, {"member": "Ca_Al in wurtzite AlN", "note": "Its own record has further notes. HSE06's, DD-r²SCAN's, HISS's and r²SCAN's rest on an extended curve.", "HSE06": 0.04, "r²SCAN": 0.04}, {"member": "Ca_Y in bixbyite Y₂O₃", "note": "It lies on site 1 of Y's 2 kinds (6 O at a mean 2.28 Å in the crystal). Its own record has further notes. HSE06's, DD-r²SCAN's, HISS's and r²SCAN's rest on an extended curve.", "HSE06": 0.04, "DD-r²SCAN": 0.01, "HISS": 0.01, "r²SCAN": 0.02}, {"member": "Ca_Hf in monoclinic HfO₂", "note": "-1 is never the stable charge. Its own record has further notes. DD-r²SCAN's rests on an extended curve."}, {"member": "Ca_Al in α-Al₂O₃", "note": "HSE06's, DD-r²SCAN's, HISS's and r²SCAN's rest on an extended curve.", "HSE06": 0.0, "DD-r²SCAN": 0.08, "HISS": 0.0, "r²SCAN": 0.01}]}]}